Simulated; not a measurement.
{"formula": "LaCoNi", "space_group": "P-6m2", "property": "optical response and colour of a metal", "method": {"name": "r²SCAN", "program": "dft", "known_error": "In our tests on 21 metals, its reflectance near 633 nm missed the measured one by 4 percentage points in the median, but by 19 to 28 in copper, TiN and AuAl₂, and in an earlier test by 38 in VN."}, "notes": ["The spectrum is that of independent particles, without local fields or spin–orbit coupling. The free electrons' damping isn't calculated, but taken as 0.1 eV. The transitions between bands are smeared by 0.1 eV, and their lifetimes, which would smooth peaks and dips, are left out.", "A reflectance is a flat surface's at normal incidence, and the colour is that of its mirror reflection in daylight. They and ε are means over polarisations. The film is free-standing and has that mean ε, and the sunlight is AM1.5G. The sphere is far smaller than the wavelength, and a value for a range is a mean over photon energy.", "The remaining notes are on the crystal's structure and ground state.", "r²SCAN puts the magnetic metals Cr, Fe and Co too low in energy beside many of their compounds, so one that has been made can seem unstable, most of all where that element is among its competing phases.", "r²SCAN can give a metal moments that are too large, or that the real one lacks, and can choose the wrong order."], "caution": "Some of these results are doubtful; see the notes after them.", "structure": {"cell": {"a": 4.057, "c": 4.082}, "sites": [["La", "1a", 0, 0, 0], ["Co", "1d", "1/3", "2/3", 0.5], ["Ni", "1f", "2/3", "1/3", 0.5]], "relaxed_in": "r²SCAN", "starting_structure": "a calculated one from the Alexandria database"}, "values": {"unscreened_plasma_energy_of_free_electrons_eV": null, "polarisation_of_plasmon_and_onset": "none, as they are those of the mean ε", "lowest_plasmon_eV": null, "interband_onset_eV": null, "reflectance_percent": {"450 nm": 59, "550 nm": 60, "633 nm": 58, "650 nm": 58}, "permittivity_at_633_nm": {"ε1": 0.74, "ε2": 28}, "interband_ε2": {"0.5 eV": 51, "0.75 eV": 56, "1 eV": 47, "1.25 eV": 40, "1.5 eV": 33, "2 eV": 28, "3 eV": 14, "5 eV": 5.4}, "colour_CIELAB": {"L*": 81, "a*": -1, "b*": 1, "C*": 1}, "sunlight_absorbed_by_an_opaque_piece_percent": 40, "daylight_through_a_10_nm_film_percent": 17, "width_of_hyperbolic_range_eV": 0.0, "absorption_of_a_small_sphere_in_water_um2_per_um3": {"400 to 700 nm": 13, "700 to 1350 nm": 3.9}, "mean_interband_ε2_from_800_to_2500_nm": 46}, "ground_state": {"method": "r²SCAN", "program": "dft", "energy_above_hull_meV_per_atom": 128, "magnetic_order": "antiferromagnetic"}, "notes_on_the_results": {"notes": ["In this method it is a semimetal, whose few free carriers depend on how the Fermi level is smeared. Their plasma energy comes out about 1.5 eV (1.6 across c and 1.2 along c), which is too rough to count as a value, and the plasmon gets none either.", "Up to 8 eV, the mean ε₂ of the transitions between bands has a local peak of 56 at 0.7 eV. It is already over 1 at 0.3 eV, the lowest energy that is looked at, so no onset is given.", "At 633 nm, by axis, ε is −1.5 + 32i across c and 5.2 + 20i along c. Depending on the polarisation, it reflects 62% across c and 50% along c, a contrast of 12 points.", "The absorption of a small sphere of it in water has no strong, clear peak between 0.5 and 5 eV, but rises to 98 μm² per μm³ by 5 eV. The sphere's plasmon needs ε₁ near −3.5 and a small ε₂.", "From 1.72 eV to 2.87 eV, ε₁ is negative for one polarisation and positive for another, and that is the widest of several such stretches. But to count as hyperbolic it has to be larger in size than ε₂ in both, and no such range is 0.05 eV wide. Within that stretch it comes nearest at 2.56 eV, where ε is −9.2 + 20i across c and 4.2 + 17i along c.", "These are the figures of the magnetic order that is given, and can change much with that order. The plasma energy and colour can be far off if the moments are false. Its magnetic order, with its orbitals, has less symmetry than the structure, and so adds to any difference between polarisations. Domains, or warmth, would average that part out. r²SCAN misplaces the f levels of La, so the transitions from or to them are unreliable.", "The remaining notes are on the crystal's structure and ground state.", "Another structure of this formula, one from Alexandria in space group Imma, lies 50 meV per atom below the crystal.", "In its magnetic order, a distortion strains the crystal by up to 1.0% and shifts atoms by up to 0.03 Å, which is averaged out in the structure that is given."]}, "run_times": {"this_property": ["r²SCAN single point with independent-particle optics (6 atoms, 2,400 k-points, 126 bands, k·p interpolation between the k-points, spin-polarised): 4.9 min on 16 vCPUs (Intel Xeon)."]}}